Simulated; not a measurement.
{"formula": "RbCaSb", "space_group": "P4/nmm", "property": "refractive index and optical absorption", "method": {"name": "r²SCAN+rVV10 by independent particles, moved to HSE06's gap, without excitons, local fields, phonons or spin–orbit coupling", "program": "dft", "known_error": "In our tests on 54 crystals with direct gaps over 1.2 eV, it missed the refractive index measured below the gap by 3% on average, while Abbe numbers were about a quarter too high, and absorption near the edge was often only half the measured."}, "notes": ["If p, d or f levels of Sb form a band edge, spin–orbit coupling mixes them, which can brighten a weak or forbidden transition, though not one that parity forbids.", "The onsets share the error of HSE06's gap. In our tests on 150 semiconductors to which it gave 1 to 4 eV, HSE06 missed the measured gap by 0.3 eV on average, and was up to about 1 eV too narrow in ionic ones.", "Coordinates of k are in the reciprocal axes of the conventional cell.", "The remaining notes are on the crystal's structure and ground state.", "The gap in r²SCAN+rVV10 is typically 20 to 30% too narrow, by our tests."], "caution": "Some of these results are doubtful; see the notes after them.", "structure": {"origin_choice": 2, "cell": {"a": 5.354, "c": 8.433}, "sites": [["Rb", "2c", 0.25, 0.25, 0.365], ["Ca", "2a", 0.75, 0.25, 0], ["Sb", "2c", 0.25, 0.25, 0.803]], "relaxed_in": "r²SCAN+rVV10", "starting_structure": "a calculated one from the Materials Project"}, "values": {"refractive_index_at_long_wavelengths": 2.44, "electronic_permittivity": 5.96, "refractive_index_at_589_nm": 2.88, "refractive_index_at_589_nm_by_polarisation": {"across c": 2.87, "along c": 2.9}, "birefringence_at_long_wavelengths": 0.014, "birefringence_at_589_nm": 0.031, "abbe_number": null, "onset_of_direct_absorption_at_1_per_μm_eV": 2.39, "onset_above_band_gap_eV": 0.15, "onset_of_direct_absorption_at_10_per_μm_eV": 2.64, "direct_absorption_at_589_nm_per_μm": 0, "efficiency_of_an_ideal_solar_cell_0.5_μm_thick_by_direct_absorption_percent": 13.5}, "ground_state": {"method": "r²SCAN+rVV10", "program": "dft", "energy_above_hull_meV_per_atom": 0, "magnetic_order": "none"}, "notes_on_the_results": {"notes": ["Every transition is moved up by 0.20 eV, which makes the least direct gap 2.39 eV, as in HSE06. The band gap in HSE06 is 2.24 eV, and without phonons nothing is absorbed between the two.", "The transition across r²SCAN+rVV10's least direct gap, at a point near k = (0.39, 0.39, 0), is weak: its Kane energy 2|p|²/m is 0.72 eV, as a mean over polarisations (0.00 across c and 2.1 along c). The first transition at that point whose mean Kane energy is 1 eV or more lies 0.27 eV higher.", "The polarisations' onsets lie close together: their spread, from where one reaches 1 per μm to where all do, is 0.06 eV.", "Up to 9 eV, the mean ε₂, smoothed, has peaks of 11 at 3.5 eV, 11 at 4.1 eV, 2.6 at 6.7 eV and 2.3 at 8.2 eV.", "The mean index rises by 0.5902 from 656 to 486 nm, for an Abbe number of 3.2, which doesn't count, since the crystal absorbs at or near those wavelengths.", "Sunlight (AM1.5G) offers 9.9 mA/cm² above the band gap of 2.24 eV, of which a film 500 nm thick on a mirror, with no reflection at its front, absorbs 7.6 by direct transitions. With only the radiative loss of a perfect absorber with that gap, a film's efficiency would be 13.5%.", "Spin–orbit coupling, which is left out, narrows the least direct gap by 0.16 eV, and may move the onsets by as much."]}, "run_times": {"this_property": ["HSE06 single point with band energies (6 atoms, 75 k-points, bands at 8 k-points): 18 s on 16 vCPUs (AMD EPYC).", "r²SCAN+rVV10 single point with independent-particle optics, 2 runs (6 atoms, 64 k-points): 11 s (1 k-point for the optics, 24 empty bands) and 61 s (51 empty bands) on 4 vCPUs (AMD EPYC).", "Together these used 9.6 vCPU-minutes."]}}